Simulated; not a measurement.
{"formula": "GeP", "space_group": "R3m", "property": "one free layer's structure and bands, and the energy to peel it off the crystal", "method": {"name": "r²SCAN+rVV10, with HSE06 for the gap that is marked so", "program": "dft", "known_error": "In our tests its exfoliation energies lay within the wide scatter of measurements for three crystals and 35% under the one measurement for a fourth, the gaps of 11 monolayers were on average a fifth narrower than tunnelling spectra give on a substrate (which itself narrows them), and the ionisation energies of three dichalcogenides were within 0.15 eV of the usual values on a substrate, so that with the narrow gaps their affinities came out 0.4 to 0.6 eV too large, while wide-gap BN's ionisation energy was 1.5 eV too small. Those tests were all without HSE06."}, "notes": ["Here k is in the reciprocal vectors of the layer's cell.", "The layer's values leave out spin–orbit coupling.", "The layer was relaxed with about 14 Å of vacuum between its images, keeping its symmetry, and wasn't tested for distortions or unstable vibrations. Its cell is converged to about 0.3% by its stress, with any steps made between relaxations in fixed cells.", "The space group and the ground state are the bulk crystal's, as are the sizes of the errors in the later notes, though their warnings about the method hold for the layer too."], "caution": "Some of these results are doubtful; see the notes after them.", "structure": {"free_layer": {"layer_group_in_its_standard_setting": "p-6m2", "cell": {"a": 3.61, "b": 3.61, "gamma": 120.0}, "columns": ["element", "x", "y", "height_Å"], "atoms": [["Ge", 0.6667, 0.3333, -1.23], ["Ge", 0.6667, 0.3333, 1.23], ["P", 0.0, 0.0, -2.284], ["P", 0.0, 0.0, 2.284]], "relaxed_in": "r²SCAN+rVV10"}, "bulk_crystal": {"cell": {"a": 3.618, "c": 23.206}, "sites": [["Ge", "3a", 0, 0, 0], ["Ge", "3a", 0, 0, 0.1061], ["P", "3a", 0, 0, 0.2881], ["P", "3a", 0, 0, 0.4847]], "relaxed_in": "r²SCAN+rVV10", "starting_structure": "a calculated one from the Alexandria database"}}, "values": {"exfoliation_energy_meV_per_Å2": 17.3, "exfoliation_energy_meV_per_atom": 49, "layer_band_gap_eV": 1.71, "layer_gap_is_direct": false, "layer_least_direct_gap_eV": 2.51, "layer_valence_top_at": "a point near k = (0.08, 0.03)", "layer_conduction_bottom_at": "M", "layer_band_gap_hse06_eV": 2.19, "layer_ionisation_energy_eV": 6.04, "layer_electron_affinity_eV": 4.33, "layer_magnetic_order": "none", "layer_thickness_between_outermost_nuclei_Å": 4.57, "layer_strain_when_freed_percent": -0.2, "layer_spacing_in_the_crystal_Å": 7.74, "shortest_contact_between_layers_Å": 3.8}, "ground_state": {"method": "r²SCAN+rVV10", "program": "dft", "energy_above_hull_meV_per_atom": 8, "magnetic_order": "none"}, "notes_on_the_results": {"notes": ["Where the edges lie is less sure than the gap, since other valleys may come close.", "In HSE06, by the DFT code, at the same positions and without spin–orbit coupling, the layer's gap is 2.19 eV, indirect by 0.77 eV. The crystal's gap in HSE06 is 0.44 eV.", "The shortest contact between the crystal's layers is P–P, which may be partly a chemical bond, unlike those in the van der Waals crystals of our tests.", "The remaining notes are on the crystal's structure and ground state.", "The crystal lies 8 meV per atom above another structure of this formula, a measured one (COD 1562070) in space group C2/m.", "The ground state's bands, in r²SCAN+rVV10, touch or overlap only slightly, and that functional can close a real gap."]}, "run_times": {"this_property": ["r²SCAN+rVV10 single point, 3 runs (4 atoms): from 6 s (49 k-points, cell with vacuum) to 30 s (2,025 k-points) on 4 vCPUs (AMD EPYC), summing to 44 s.", "r²SCAN+rVV10 single point (4 atoms, 2,025 k-points): 16 s on 16 vCPUs (AMD EPYC).", "r²SCAN+rVV10 relaxation in a fixed cell, 3 runs (4 atoms, 225 k-points, cell with vacuum): from 12 s (4 steps) to 14 s (5 steps) on 4 vCPUs (AMD EPYC), summing to 39 s.", "r²SCAN+rVV10 single point with band energies, 2 runs (4 atoms, 49 k-points, cell with vacuum): 9 s (bands at 43 k-points) and 11 s (bands at 54 k-points) on 4 vCPUs (AMD EPYC).", "HSE06 single point with band energies (4 atoms, 98 k-points, bands at 3 k-points, cell with vacuum): 21 s on 16 vCPUs (AMD EPYC).", "HSE06 single point (4 atoms, 256 k-points): 10 s on 16 vCPUs (AMD EPYC).", "Together these used 19 vCPU-minutes."]}}